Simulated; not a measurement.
{"formula": "Ti3N", "space_group": "R-3c", "property": "surface energy and work function", "of": {"face": "(0 0 0 1)", "terminations": ["N, with 3 Ti at 1.21 Å beneath it as cut", "3 Ti, with N at 1.21 Å beneath it as cut"]}, "method": {"name": "r²SCAN on a slab", "program": "dft", "known_error": "In our r²SCAN tests, work functions were 0.2 eV too low on average and up to 0.7 (37 faces of 16 crystals), and five elements' mean surface energies within 21% of measurement; compounds' are untested."}, "notes": ["The surface stress is rough: in our test on one face of a metal, it went from 0.8 to 1.9 N/m with the mesh and the thickness.", "The cut breaks 39.5 Ti–Ti (2.94 to 3.00 Å) and 13.2 Ti–N (2.07 Å) bonds per nm², for the two new faces together.", "The slab's two sides differ, so its energy and stress are their means, and any pair of numbers is in the order of the terminations.", "The slab is bare and stoichiometric. A learned potential (PET-OMat) chose its cut and starting positions, from which r²SCAN relaxed it, with its middle held. A reconstruction may have been missed, and no other thickness was tried."], "caution": "The crystal's structure or ground state is in some doubt; see the notes after the results.", "values": {"mean_surface_energy_J_per_m2": 2.7, "work_function_eV": [4.47, 4.56], "mean_tensile_surface_stress_averaged_over_directions_N_per_m": 1.0, "outer_atoms_move_out_from_slab_middle_A": [{"N": -0.33}, {"Ti": -0.03}]}, "structure": {"cell": {"a": 5.131, "c": 14.483}, "sites": [["Ti", "18e", 0.3463, 0, 0.25], ["N", "6b", 0, 0, 0]], "relaxed_in": "r²SCAN", "starting_structure": "a calculated one, made by putting other elements into a structure from the Materials Project or the Crystallography Open Database and relaxing it with the learned potential PET-OMat", "slab": {"atoms": 24, "thickness_A": 14.5, "surface_cell": {"a": 5.13, "b": 5.13, "gamma": 120.0}}}, "ground_state": {"method": "r²SCAN", "program": "dft", "energy_above_hull_meV_per_atom": 27, "magnetic_order": "none"}, "notes_on_the_results": {"notes": ["Another cut of this face gives 2.69 J/m².", "The remaining notes are on the crystal's structure and ground state.", "Another structure of this formula, one from Alexandria in space group P6_322, lies 13 meV per atom below the crystal."]}, "run_times": {"this_property": ["The learned potential PET-OMat, first guess at the structure, which DFT may not use (8 atoms): 10 s on 4 vCPUs (AMD EPYC).", "The learned potential PET-OMat, screening and relaxations of candidate slabs, 3 runs (at most 112 atoms): from 33 s (1 face) to 2.9 min (13 faces) on 16 vCPUs (AMD EPYC), summing to 4.1 min.", "r²SCAN relaxation in a fixed cell, 3 runs (cell with vacuum): from 60 s (56 atoms, 24 k-points, 7 steps) to 2.9 min (80 atoms, 20 k-points, 7 steps) on 16 vCPUs (AMD EPYC), summing to 5.5 min.", "r²SCAN single point, 3 runs: from 96 s (16 atoms, 1,015 k-points) to 2.3 min (40 atoms, 70 k-points, cell with vacuum) on 16 vCPUs (AMD EPYC), summing to 6.2 min.", "r²SCAN single point, 3 runs: from 70 s (8 atoms, 1,936 k-points) to 4.2 min (56 atoms, 44 k-points, cell with vacuum) on 4 vCPUs (Intel Xeon), summing to 8.9 min.", "r²SCAN relaxation in a fixed cell (24 atoms, 64 k-points, cell with vacuum, 5 steps): 58 s on 16 vCPUs (Intel Xeon).", "r²SCAN relaxation in a fixed cell (48 atoms, 40 k-points, cell with vacuum, 6 steps): 6 s on one H100 GPU.", "r²SCAN single point, 2 runs: 21 s (8 atoms, 1,694 k-points) and 92 s (24 atoms, 121 k-points, cell with vacuum) on 4 vCPUs.", "r²SCAN single point (48 atoms, 77 k-points, cell with vacuum): 77 s on 16 vCPUs (AMD EPYC).", "r²SCAN single point (16 atoms, 1,078 k-points): 4 s on one H100 GPU.", "Together these used 5.5 vCPU-hours and 10 s of an H100.", "These runs were for 5 cuts of its faces together."]}}